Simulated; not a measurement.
{"formula": "CH6N5NaO3", "space_group": "C2/c", "property": "spin–orbit splittings at the band edges", "method": {"name": "r²SCAN with spin–orbit coupling", "program": "dft", "known_error": "In our tests on 11 semiconductors with no atom heavier than tellurium, r²SCAN's split-off energies were typically 5% under the measured ones (in Carrier and Wei, arXiv:cond-mat/0403409), while its gaps are usually too narrow, and its spin splittings have had only one test against measurement (Sakano et al., arXiv:1205.3005)."}, "notes": ["The bands, and so the gap, were made self-consistent with spin–orbit coupling, with no atom moved.", "The crystal has an inversion, which with time reversal keeps every level twofold, so no band's spins are split.", "Coordinates of k are in the reciprocal axes of the conventional cell.", "The remaining notes are on the crystal's structure and ground state.", "The gap in r²SCAN+rVV10 is typically 20 to 30% too narrow, by our tests."], "values": {"r²SCAN_gap_without_the_coupling_eV": 3.94, "r²SCAN_gap_with_the_coupling_eV": 3.94, "valence_top_at": "Γ", "conduction_bottom_at": "zone-boundary point k = (0, 1, 0)", "valence_spin_splitting_meV": 0, "valence_spin_splitting_coefficient_α_eV_Å": 0, "conduction_spin_splitting_meV": 0, "conduction_spin_splitting_coefficient_α_eV_Å": 0}, "structure": {"cell": {"a": 8.427, "b": 22.648, "c": 6.99, "beta": 114.66}, "sites": [["Na", "4a", 0, 0, 0], ["Na", "4e", 0, 0.168, 0.25], ["C", "8f", 0.0312, 0.3047, 0.5253], ["O", "8f", 0.0011, 0.106, 0.5145], ["O", "8f", 0.2076, 0.0023, 0.8545], ["O", "8f", 0.2272, 0.1713, 0.8707], ["N", "8f", 0.014, 0.2448, 0.5201], ["N", "8f", 0.045, 0.3976, 0.0275], ["N", "8f", 0.1055, 0.342, 0.049], ["N", "8f", 0.1237, 0.3935, 0.5571], ["N", "8f", 0.1768, 0.3367, 0.5923], ["H", "8f", 0.0987, 0.1216, 0.9644], ["H", "8f", 0.1003, 0.1201, 0.6392], ["H", "8f", 0.1008, 0.2307, 0.9789], ["H", "8f", 0.1169, 0.2237, 0.6359], ["H", "8f", 0.2015, 0.4677, 0.1023], ["H", "8f", 0.2319, 0.4641, 0.6131]], "relaxed_in": "r²SCAN+rVV10", "starting_structure": "a calculated one from the Materials Cloud three-dimensional crystals database, as copied in the data set Massive Atomic Diversity"}, "ground_state": {"method": "r²SCAN+rVV10", "program": "dft", "energy_above_hull_meV_per_atom": 246, "magnetic_order": "none"}, "notes_on_the_results": {"notes": ["Without the coupling, neither edge is a threefold level that lies clear of the other bands, so no split-off energy is given."]}, "run_times": {"this_property": ["r²SCAN single point, 2 runs (64 atoms): 6 s (15 k-points) and 16 s (72 k-points) on 16 vCPUs (AMD EPYC).", "r²SCAN single point with band energies, 2 runs (64 atoms, 15 k-points): 13 s (bands at 21 k-points) and 24 s (bands at 63 k-points) on 16 vCPUs (AMD EPYC).", "r²SCAN+SOC single point with band energies (64 atoms, 15 k-points, with a search for the band edges over many further k-points): 31 s on 16 vCPUs (AMD EPYC).", "Together these used 24 vCPU-minutes."]}}